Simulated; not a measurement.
{"formula": "VPd8Pt2", "space_group": "C2/m", "property": "relaxed structure and formation energy", "method": {"name": "r²SCAN", "program": "dft", "known_error": "On magnetic metals in our tests, it missed measured formation enthalpies by 0.08 eV per atom and volumes by 2% on average. Its competing phases and elements may have used any of our builds. Put on one zero, their energies agreed within 0.13 meV per atom in nine of ten, but about one magnetic run in fifty ended in another state."}, "notes": ["A learned potential took the relaxation's first steps, and DFT finished it. No distortion of lower symmetry was looked for, except any that an order of spins or orbitals brings, so the crystal may be unstable against one.", "The values with spin–orbit coupling rest on a further run, with no atom moved and the spins started along c. All the others leave it out.", "The hull is built from a list of measured and predicted phases of these elements, in the same method. Most of those were relaxed by a learned potential and then loosely by DFT, which in a few left the potential's cell as it was.", "In our tests the cohesive energies of 22 transition metals missed by 0.4 eV per atom on average, and a compound carries its elements' errors in proportion.", "The states at the Fermi level are averaged over about 0.1 eV.", "A label such as Pd1 counts that element's sites, in the structure's order.", "The formation energy is relative to bcc V, fcc Pd (ferromagnetic in r²SCAN, unlike the real metal; the moments lower that metal by about 10 meV per Pd atom) and fcc Pt.", "Our list of phases has no other structure of this formula, so none was compared.", "r²SCAN can give a metal moments that are too large, or that the real one lacks, and can choose the wrong order."], "values": {"formation_energy_eV_per_atom": -0.15, "energy_above_hull_meV_per_atom": 31, "cohesive_energy_eV_per_atom": 4.59, "band_gap_eV": 0.0, "states_at_fermi_level_per_eV_per_atom": 1.01, "unenhanced_sommerfeld_coefficient_mJ_per_K2_per_mol_of_atoms": 2.38, "density_g_per_cm3": 13.21, "volume_Å3_per_atom": 14.77, "magnetic_order": "ferrimagnetic", "kind_of_order_is_decided_in_this_method": true, "net_moment_μB_per_formula_unit": 0.17, "formation_energy_with_spin_orbit_eV_per_atom": -0.15, "band_gap_with_spin_orbit_eV": 0.0, "states_at_fermi_level_with_spin_orbit_per_eV_per_atom": 1.02, "dimensions_of_bonding": 3, "is_polar": false, "nearest_neighbours_Å": {"Pd–Pd": 2.67, "V–Pd": 2.69, "Pt–Pt": 2.74}, "neighbours": {"V": "12 Pd (2 at 2.69, 4 at 2.71 and 6 at 2.72 Å) [cuboctahedron]", "Pd1": "1 V at 2.69 Å, 8 Pd at 2.72 to 2.82 Å and 3 Pt (1 at 2.76 and 2 at 2.78 Å) [cuboctahedron]", "Pd2": "1 V at 2.72 Å, 8 Pd at 2.73 to 2.82 Å and 3 Pt (2 at 2.76 and 1 at 2.79 Å) [cuboctahedron]", "Pd3": "7 Pd at 2.67 to 2.82 Å, 2 V at 2.72 Å and 3 Pt (1 at 2.79 and 2 at 2.82 Å) [cuboctahedron]", "Pd4": "9 Pd at 2.67 to 2.82 Å, 2 V at 2.71 Å and 1 Pt at 2.77 Å [cuboctahedron]", "Pt": "2 Pt at 2.74 Å and 10 Pd at 2.76 to 2.82 Å [cuboctahedron]"}, "shortest_distances_of_other_pairs_Å": {"V–V": 3.9, "V–Pt": 3.94}, "lowest_mixture_of_other_formulas": [{"formula": "VPd17", "space_group": "C2/m", "share_of_atoms": 0.485, "formation_energy_eV_per_atom": -0.088, "structure_is_from": "our own calculations"}, {"formula": "VPd4Pt3", "space_group": "Immm", "share_of_atoms": 0.485, "formation_energy_eV_per_atom": -0.276, "structure_is_from": "Alexandria"}, {"formula": "VPd8", "space_group": "I4/mmm", "share_of_atoms": 0.03, "formation_energy_eV_per_atom": -0.173, "structure_is_by_analogy": true}], "energy_above_that_mixture_meV_per_atom": 31}, "structure": {"cell": {"a": 14.066, "b": 3.895, "c": 6.133, "beta": 104.71}, "sites": [["V", "2a", 0, 0, 0], ["Pd", "4i", 0.0888, 0, 0.4428], ["Pd", "4i", 0.1793, 0, 0.9075], ["Pd", "4i", 0.3675, 0, 0.8256], ["Pd", "4i", 0.4557, 0, 0.2663], ["Pt", "4i", 0.2743, 0, 0.3667]], "relaxed_in": "r²SCAN", "before_relaxation": {"source": "a calculated one from the Alexandria database", "space_group": "C2/m", "cell": {"a": 14.18, "b": 3.922, "c": 6.189, "beta": 104.79}, "sites": [["V", "2a", 0, 0, 0], ["Pd", "4i", 0.0887, 0, 0.4414], ["Pd", "4i", 0.179, 0, 0.9076], ["Pd", "4i", 0.368, 0, 0.8263], ["Pd", "4i", 0.4557, 0, 0.2654], ["Pt", "4i", 0.2743, 0, 0.3672]]}}, "run_times": {"relaxation_and_ground_state": ["The learned potential PET-OMat, first guess at the structure, which DFT may not use (11 atoms): 8 s on 4 vCPUs (Intel Xeon).", "r²SCAN single point, 2 runs (11 atoms): 27 s (336 k-points, light settings) and 43 s (72 k-points, spin-polarised) on 4 vCPUs (Intel Xeon).", "r²SCAN single point, 14 runs (spin-polarised): from 10 s (11 atoms, 336 k-points, light settings) to 2.0 min (44 atoms, 96 k-points, light settings) on 16 vCPUs, summing to 8.1 min.", "r²SCAN relaxation (11 atoms, 240 k-points, spin-polarised, 5 steps): 19 s on 16 vCPUs (AMD EPYC).", "r²SCAN single point with band energies (11 atoms, 640 k-points, bands at 372 k-points, spin-polarised): 34 s on 16 vCPUs (AMD EPYC).", "r²SCAN single point with density of states (11 atoms, 135 k-points, 1,080-point k-mesh for the density of states, spin-polarised): 19 s on 16 vCPUs (AMD EPYC).", "r²SCAN+SOC single point with density of states (11 atoms, 135 k-points, 1,080-point k-mesh for the density of states): 64 s on 16 vCPUs (AMD EPYC).", "Together these used 2.9 vCPU-hours."]}}